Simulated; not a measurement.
{"formula": "Sc6BBi2", "space_group": "Fm-3m", "property": "Bader charges", "method": {"name": "r²SCAN, with Bader's analysis of the density", "program": "our DFT code", "known_error": "In our tests on over 100 crystals, our DFT code's and VASP's mean charges of an element differed by 0.01 e in the median, and by about 0.3 e at most, in perchlorates, where our DFT code's match a calculation with all the electrons."}, "notes": ["A Bader charge is not an oxidation state: in a salt it's usually smaller, and in an alloy it also counts how the atoms share the space.", "Our own script averages the atoms' charges, and gives any maximum of the density on a bond between two like atoms of a non-metal or metalloid to those atoms.", "Electrons between the atoms, as in an electride, count as an atom's unless the density has a maximum there.", "The values leave out spin–orbit coupling.", "The remaining notes are on the crystal's structure and ground state.", "r²SCAN can give a metal moments that are too large, or that the real one lacks, and can choose the wrong order."], "structure": {"cell": {"a": 9.262}, "sites": [["Sc", "24e", 0.2516, 0, 0], ["B", "4a", 0, 0, 0], ["Bi", "8c", 0.25, 0.25, 0.25]], "relaxed_in": "r²SCAN", "starting_structure": "a calculated one from the Alexandria database"}, "values": {"mean_charges_e": {"Sc": 1.09, "B": -2.52, "Bi": -2.02}, "mean_basin_volumes_Å3": {"Sc": 15.3, "B": 21.4, "Bi": 42.6}}, "ground_state": {"method": "r²SCAN", "program": "our DFT code", "energy_above_hull_meV_per_atom": 76, "magnetic_order": "ferromagnetic"}, "run_times": {"this_property": ["Our DFT code, r²SCAN single point with Bader charges (9 atoms, 432 k-points, spin-polarised): 33 s on 4 vCPUs (AMD EPYC)."]}}